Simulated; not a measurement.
{"formula": "RbCaF3", "space_group": "Pm-3m", "property": "relaxed structure and ground state", "method": {"name": "B3LYP", "program": "dft", "in_general": "The crystal is relaxed with density functional theory in a plane-wave PAW code, using B3LYP, a hybrid functional that was fitted to molecules, with a fifth of exact exchange, with spin. DFT starts from a learned potential's guess (PET-MAD or PET-OMat) where that lies near the starting structure, and from the starting structure too where the guess goes far. A few collinear magnetic orders are tried wherever a moment survives, and the relaxation keeps the starting symmetry unless such an order lowers it. All this is at 0 K, for perfectly ordered crystals, without zero-point energy, spin–orbit coupling, a Hubbard U or long-range dispersion forces. Here r²SCAN relaxes each crystal first and searches its magnetic orders. B3LYP then relaxes it again on a coarser k-mesh, and its energy is corrected to the usual mesh by the change that r²SCAN shows between the two. In HSE06, where we tested it, that leaves an error of about 2 meV per atom in an insulator, and up to 20 in a metal. Where both functionals give a crystal no moments and a gap of over 0.15 eV, and r²SCAN shows that the coarser mesh displaces its structure, that is corrected in the same way."}, "structure": {"cell": {"a": 4.507}, "sites": [["Rb", "1a", 0, 0, 0], ["Ca", "1b", 0.5, 0.5, 0.5], ["F", "3c", 0, 0.5, 0.5]], "relaxed_in": "B3LYP", "starting_structure": "a measured one from the Crystallography Open Database", "before_relaxation": {"space_group": "Pm-3m", "cell": {"a": 4.445}, "sites": [["Rb", "1a", 0, 0, 0], ["Ca", "1b", 0.5, 0.5, 0.5], ["F", "3c", 0, 0.5, 0.5]]}}, "values": {"volume_Å3_per_atom": 18.31, "density_g_per_cm3": 3.31, "formation_energy_eV_per_atom": -3.735, "band_gap_eV": 8.71, "least_direct_gap_eV": 8.85, "magnetic_order": "none"}, "measured": ["Measured at an unlisted temperature: a = 4.445 Å (Journal of Physics C 14, 1713, 1981; COD 1530112). The relaxed volume is 4.2% larger."], "notes_on_the_results": {"notes": ["Relaxed RbCaF₃: space group Pm-3m, 5 atoms in the primitive cell, 18.31 Å³ per atom, 3.31 g/cm³", "Neighbours: Rb has 12 F at 3.19 Å [RbF₁₂ cuboctahedron]. Ca has 6 F at 2.25 Å [CaF₆ octahedron]. F has 2 Ca at 2.25 Å (180° apart) and 4 Rb at 3.19 Å. The shortest Rb–Ca distance is 3.90 Å.", "Formation energy: −3.735 eV per atom, from bcc Rb (space group Im-3m), fcc Ca (space group Fm-3m) and F₂ molecules.", "Magnetism: no moments.", "r²SCAN had relaxed the crystal to 17.62 Å³ per atom.", "Band gap (B3LYP): 8.71 eV, indirect, from R to Γ. The least direct gap is 8.85 eV, at Γ. On this structure r²SCAN's gap is 7.23 eV, and its least direct gap is 7.37 eV."]}, "run_times": {"this_calculation": ["r²SCAN single point, 4 runs (5 atoms): from 4 s (32 k-points) to 5 s (500 k-points) on 4 vCPUs, summing to 19 s.", "r²SCAN relaxation (5 atoms, 5×5×5 k-mesh, 4 steps): 5 s on 4 vCPUs (AMD EPYC).", "B3LYP relaxation (5 atoms, 32 k-points, 5 steps): 8 s on 16 vCPUs (Intel Xeon).", "r²SCAN single point with band energies, 2 runs (5 atoms, 5×5×5 k-mesh): 3 s (bands at 16 k-points) and 5 s (bands at 52 k-points) on 4 vCPUs (Intel Xeon).", "B3LYP single point (5 atoms, 54 k-points): 4 s on 16 vCPUs (AMD EPYC).", "Together these used 5.3 vCPU-minutes."]}}